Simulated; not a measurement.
{"film": "amorphous In–Zn oxide (In:Zn = 1:2)", "defect": "one added H", "method": "Plane-wave PAW DFT in VASP 6.6.1, with the potentials In_d, Ga_d_GW, Zn, O and H, at 450 eV, in a periodic amorphous cell of about 72 metal atoms, made self-consistent at the one k-point (¼, ¼, ¼). Each run begins with a rough one in PBEsol, which in a charged cell gives a BRMIX warning, as it starts from neutral atoms. Every run is a single point at a structure that r²SCAN relaxed in our DFT code, in a cell that a learned potential had quenched. A defect's structure is a minimum from a search about one site. It needn't be the lowest there, nor its charge the stable one. The cell has one defect for about 100 O, and a uniform background cancels any charge. Its O are matched to the perfect film's by the least movement, which also names any vacant site, and a distance from the defect is from the nearest of that site and its H. r²SCAN and LAK are meta-GGAs, and HSE06 is a screened hybrid. A shift is a core electron's binding energy, as XPS sees it, less its element's mean in the perfect cell. An initial-state shift has no hole, and is that of the depth of r²SCAN's 1s level, for the metals too. A shift with the hole comes from the cost in total energy of taking an electron from one atom's O 1s, In 3d, Ga 2p or Zn 2p shell and out of the cell, while the valence electrons relax, without spin, and the atoms and the other core electrons are held. That cost less the 1s level's depth is set against its mean over eight O, or two atoms of that metal, drawn at random from the perfect cell, and the difference is added to the initial-state shift. A defect's cell is aligned with the perfect one on the levels of the half of the atoms that lie furthest from the defect. The atoms described are any hydroxyl's O, the nearest metal to any H on metal and, where electrons are trapped, the nearby metal or pair of metals whose spheres gain most s electrons in r²SCAN. Beside an H, those must also match the metals that hold the electrons in our DFT code. If that leaves no O or no metal, the most changed one is added, which is that within 4 Å whose 1s level the defect moves most, up or down. In, Ga and Zn count as bonded to O within 2.65, 2.35 and 2.5 Å, and to H within 2.45, 2.2 and 2.25, and H to O within 1.3.", "film's_making": "The film is modelled by 7 cubic, periodic and stoichiometric cells of 156 atoms, with no surface and no hydrogen of their own. A learned potential cooled each from a melt, at 10 K/ps from 1,900 to 700 K, at no pressure. 1 more of this film's cells was dropped for beginning to crystallise. r²SCAN relaxed the cells to zero pressure, though a cube keeps a shear stress of about 1 GPa, and aged them: it put a vacancy (neutral, and +2) or a proton at each O, or a hydride beside each metal atom, relaxed, undid that and relaxed again, and kept any form that was over 0.04 eV lower with no O–O or metal–metal bond. A wider search can still find lower ones. A sputtered or ALD film isn't made so, and its structure may differ.", "known_errors": "An initial-state shift can have the wrong sign beside a defect: in our first 450 or so defects, r²SCAN's hole added 0.4 to 1.0 eV at a hydroxyl, and took 0.3 to 1.0 eV from a metal with trapped electrons, 0.2 ± 0.1 from a hydride's metal and 0.1 ± 0.2 from an O beside a vacancy. Beside a charged defect that was alone, with no free carriers, the shifts would be roughly 0.2 eV higher for each positive charge and lower for each negative one, which can be 100% of them, and that isn't added. The few drawn atoms leave the zero of the shifts with a hole unsure by about 0.04 eV, or 8% of a shift of 0.5 eV. In five defects' cells, a cutoff of 600 eV or four k-points moved r²SCAN's shifts by at most 0.01 eV, or 2% of their mean size. Between gases, such shifts were within about 5% of those of PySCF with all electrons, though each metal had only two or three gases. No larger cell was tried, and no second code has repeated a film.", "lab_check": "Against hydroxyls' measured O 1s shifts in eight crystalline hydroxides and oxyhydroxides, r²SCAN's were 14% (0.16 eV) off on average, mostly too small, which passes our bar of 25%. LAK's and HSE06's were 12% off. In amorphous InGaZnO₄, ZnGa₂O₄ and ZnAl₂O₄, seven separations of O 1s from a metal's line, less the same in that metal's own oxide, were 92% (0.23 eV) off in r²SCAN, which misses that bar, though the sources themselves scatter by 0.1 to 0.3 eV. The shifts of metal–metal bonds in GaSe and InSe had the right sign and were 33% too small, but are too few for a test. No shift at a vacancy or a hydride was checked.", "series": "XPS shifts: added H atoms in amorphous In–Zn oxide (In:Zn = 1:2)", "cell": {"name": "cell 4, site 146", "atoms_with_no_defect": "In24 Zn48 O84", "side_Å": 12.48, "film's_density_g/cm³": 6.17}, "charge": "−1", "hydrogen_is": "H on metal", "atoms_within_4_Å_of_the_defect_or_described_below,_by_their_numbers_in_this_cell,_xyz_in_Å": "H 156: 0.00 0.00 0.00; Zn 51: 0.07 -0.98 -1.32; In 17: 1.46 0.07 1.09; Zn 27: -0.01 2.20 -0.60; O 127: 0.71 2.05 1.34; O 142: 0.09 1.18 -2.28; O 77: -1.84 -1.14 -1.69; O 92: 0.83 -1.59 2.18; O 84: 0.43 -2.76 -0.56; O 146: -1.69 0.26 2.30; O 154: -2.03 2.18 -0.22; O 96: 3.14 -0.33 -0.18; O 101: 1.64 -1.26 -2.55; Zn 66: -0.47 1.59 2.86; In 20: -1.33 -1.73 2.62; Zn 41: -2.88 1.10 -1.68; In 13: -3.21 1.03 1.24; Zn 25: 0.77 -3.44 1.16; Zn 43: 3.04 -1.95 -1.37; O 152: 2.96 0.63 2.45; In 8: -3.24 -2.13 -0.55; Zn 50: 3.56 1.37 -1.17", "about_this_form": ["This form came from a search for H on metal, which usually isn't the lowest at this charge: in r²SCAN a hydroxyl beside a metal–metal bond is often lower."], "atoms": [{"line": "O 1s of atom 142", "is": "the most changed O within 4 Å", "neighbours_(and_how_many_O_each_metal_has)": "Zn at 1.97 Å (4 O), Zn at 2.08 Å (5 O), In at 2.17 Å (6 O), Zn at 2.37 Å (4 O)", "from_the_defect_Å": 2.57, "in_the_perfect_film": "Zn at 1.92 Å (4 O), Zn at 1.93 Å (4 O), In at 2.25 Å (5 O), In at 2.58 Å (6 O)", "moved_from_there_Å": 1.49, "initial-state_shift_in_r²SCAN_eV": -0.52, "of_which_the_change_from_the_perfect_film_eV": -0.63, "shift_with_the_hole_eV": {"r²SCAN": -0.66, "LAK": -0.68, "HSE06": -0.71}}, {"line": "Zn 2p of atom 51", "is": "the nearest metal to an H on metal", "neighbours": "O at 1.96, 1.97, 2.02 and 2.37 Å; H at 1.64 Å; nearest metal In at 2.97 Å", "from_the_defect_Å": 1.64, "in_the_perfect_film": "O at 1.88, 1.92, 1.97 and 2.07 Å; nearest metal In at 2.96 Å", "moved_from_there_Å": 0.1, "initial-state_shift_in_r²SCAN_eV": 0.22, "of_which_the_change_from_the_perfect_film_eV": 0.04, "shift_with_the_hole_eV": {"r²SCAN": -0.02, "LAK": -0.05, "HSE06": -0.04}}], "other_atoms_within_4_Å": {"columns": "the atom (and its neighbours), its distance from the defect in Å, its initial-state shift in r²SCAN, and the change in that from the perfect film, in eV", "rows": ["In 17 (4 O and 1 H, was 5 O) 1.83 0.03 0.01", "Zn 27 (4 O) 2.28 0.03 0.24", "O 127 (InZn3) 2.55 0.01 0.08", "O 77 (In2Zn2) 2.75 -0.08 -0.18", "O 92 (In2Zn2) 2.82 0.07 -0.10", "O 84 (InZn2) 2.85 -0.58 -0.21", "O 146 (In2Zn) 2.87 -0.19 -0.11", "O 154 (InZn3) 2.99 -0.14 -0.01", "O 96 (In2Zn2) 3.16 0.43 0.15", "O 101 (In2Zn2) 3.29 0.11 -0.27", "Zn 66 (4 O) 3.31 -0.40 0.04", "In 20 (5 O) 3.41 0.07 0.04", "Zn 41 (5 O) 3.51 -0.03 0.07", "In 13 (5 O) 3.60 0.01 0.08", "Zn 25 (5 O) 3.71 -0.30 -0.14", "Zn 43 (4 O) 3.86 -0.09 -0.19", "O 152 (In2Zn2, was In2Zn) 3.90 -0.28 0.20", "In 8 (5 O) 3.91 0.19 -0.02", "Zn 50 (4 O) 3.99 0.14 0.09"]}, "initial-state_shifts_in_r²SCAN_of_the_cell's_84_O": {"mean_change_from_the_perfect_film_of_the_10_within_4_Å_eV": -0.11, "greatest_eV": {"here": 0.55, "at_the_same_sites_in_the_perfect_film": 0.56}, "number_over_+0.8_eV": {"here": 0, "at_the_same_sites_in_the_perfect_film": 0}}, "rough_addition_to_the_shifts_beside_the_defect_if_it_were_alone,_with_no_background_or_free_carriers,_as_a_point_charge_in_the_film's_calculated_static_permittivity_eV": -0.19, "mean_seconds_for_one_hole_on_16_vCPUs,_with_the_last_two_starting_from_r²SCAN's_orbitals": {"the start in PBEsol": 178, "r²SCAN": 332, "LAK": 324, "HSE06": 1758}, "run_times": ["r²SCAN ground state, with core levels and field gradients, in VASP, 2 runs (156 to 157 atoms): 610 to 675 s each on 16 vCPUs (AMD EPYC).", "single points with a core hole in r²SCAN, then LAK, then HSE06, in VASP, 2 runs (157 atoms): 2,028 to 3,158 s each on 16 vCPUs (Intel Xeon).", "LAK ground state, with core levels and field gradients, in VASP (157 atoms): 596 s on 16 vCPUs (Intel Xeon).", "HSE06 ground state, with core levels and field gradients, in VASP (157 atoms): 1,753 s on 16 vCPUs (Intel Xeon)."]}